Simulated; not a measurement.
{"series": "A free film of β (C2/m) Ga2O3 with (-201) faces, 6 layers of cations thick, in a 2×1 cell, at its crystal's own lattice, with both faces ended alike", "what_changes": "the ending", "about": "These values are gathered from the members' own records, and the series may have further members that aren't given here. A pair of members is compared in the methods that have both. The methods disagree on it if two put it in opposite orders, each by more than any stated margin, and it's otherwise too close to tell if one is within that margin. Signs are counted likewise. A percentage is null where the mean size is within the margin. Agreement between methods doesn't show that they're right.", "quantities": [{"quantity": "the mean surface energy of its two faces, against free H2O at 0 K, in J/m²", "methods_and_checks": ["Single points, in VASP unless another code is named, on r²SCAN+rVV10 structures that the learned potential PET-MAD searched, at 0 K with static nuclei. One-shot HSE06 is HSE06's energy and levels on r²SCAN+rVV10's orbitals, without self-consistency. r²SCAN+rVV10's adsorption energies of water, with no vibrations, against 10 heats measured on oxides' powders: 39% off on average (our mark is 25%), and 10 are too large in size; the changes between them are 59% off (mark 50%), and 26 of 33 go the right way. This missed our marks. r²SCAN+rVV10's adsorption energies of water and ammonia, with no vibrations, against 6 from thermal desorption off single faces of TiO2 and MgO: 24% off on average (our mark is 25%), and 5 are too large in size; the changes between them are 40% off (mark 50%), and 6 of 6 go the right way. This met our marks. r²SCAN+rVV10's surface energies with water, against 7 measured on powders: 62% off on average (our mark is 25%), and 0 are too large in size; the changes between them are 92% off (mark 50%), and 13 of 17 go the right way. This missed our marks. A search with twice the effort, from another seed, found a lower form, by over 0.02 J/m², in 3 of 34 films with an ending or moved ions that keep their phase. The largest gain was 0.09 J/m², or 8% of their mean surface energy. The records give the forms so found, but a film with no such start may have missed as much."], "members": [{"member": "1 × (H2O taken up) on each face", "r²SCAN+rVV10": 0.706, "r²SCAN": 0.523, "PBEsol": 0.437, "LDA": 0.514, "one-shot HSE06": 0.423}, {"member": "2 × (H2O taken up) on each face", "r²SCAN+rVV10": 0.128, "r²SCAN": -0.011, "PBEsol": -0.038, "LDA": -0.086, "one-shot HSE06": -0.051}, {"member": "4 × (H2O taken up) on each face", "note": "Some of its molecules are on no cation, and its levels depend on how those are turned, so they aren't compared.", "r²SCAN+rVV10": -0.62, "r²SCAN": -0.662, "PBEsol": -0.75, "LDA": -1.047, "one-shot HSE06": -0.601}, {"member": "6 × (H2O taken up) on each face", "note": "Some of its molecules are on no cation, and its levels depend on how those are turned, so they aren't compared.", "r²SCAN+rVV10": -1.167, "r²SCAN": -1.141, "PBEsol": -1.267, "LDA": -1.768, "one-shot HSE06": -1.007}], "agreement": {"margin": 0.02, "all methods": {"on_each_member's_sign": {"agree": 3, "disagree": 1}, "on_each_pair's_order": {"agree": 6, "disagree": 0}}, "r²SCAN against r²SCAN+rVV10": {"on_each_member's_sign": {"agree": 3, "disagree": 0, "too_close_to_tell": 1}, "on_each_pair's_order": {"agree": 6, "disagree": 0}, "mean_difference": -0.0845, "mean_absolute_difference_as_percent_of_the_mean_size": 14.9, "mean_absolute_difference_in_changes_between_members_as_percent_of_their_mean_size": 11.4}, "PBEsol against r²SCAN+rVV10": {"on_each_member's_sign": {"agree": 3, "disagree": 1}, "on_each_pair's_order": {"agree": 6, "disagree": 0}, "mean_difference": -0.166, "mean_absolute_difference_as_percent_of_the_mean_size": 25.4, "mean_absolute_difference_in_changes_between_members_as_percent_of_their_mean_size": 8.5}, "LDA against r²SCAN+rVV10": {"on_each_member's_sign": {"agree": 3, "disagree": 1}, "on_each_pair's_order": {"agree": 6, "disagree": 0}, "mean_difference": -0.358, "mean_absolute_difference_as_percent_of_the_mean_size": 54.7, "mean_absolute_difference_in_changes_between_members_as_percent_of_their_mean_size": 22.6}, "one-shot HSE06 against r²SCAN+rVV10": {"on_each_member's_sign": {"agree": 3, "disagree": 1}, "on_each_pair's_order": {"agree": 6, "disagree": 0}, "mean_difference": -0.0707, "mean_absolute_difference_as_percent_of_the_mean_size": 24.5, "mean_absolute_difference_in_changes_between_members_as_percent_of_their_mean_size": 24.0}}}, {"quantity": "the film's energy over the compound's usual crystal, against free H2O at 0 K, in meV per cation", "methods_and_checks": ["Single points, in VASP unless another code is named, on r²SCAN+rVV10 structures that the learned potential PET-MAD searched, at 0 K with static nuclei. One-shot HSE06 is HSE06's energy and levels on r²SCAN+rVV10's orbitals, without self-consistency. r²SCAN+rVV10's adsorption energies of water, with no vibrations, against 10 heats measured on oxides' powders: 39% off on average (our mark is 25%), and 10 are too large in size; the changes between them are 59% off (mark 50%), and 26 of 33 go the right way. This missed our marks. r²SCAN+rVV10's adsorption energies of water and ammonia, with no vibrations, against 6 from thermal desorption off single faces of TiO2 and MgO: 24% off on average (our mark is 25%), and 5 are too large in size; the changes between them are 40% off (mark 50%), and 6 of 6 go the right way. This met our marks. r²SCAN+rVV10's surface energies with water, against 7 measured on powders: 62% off on average (our mark is 25%), and 0 are too large in size; the changes between them are 92% off (mark 50%), and 13 of 17 go the right way. This missed our marks. A search with twice the effort, from another seed, found a lower form, by over 0.02 J/m², in 3 of 34 films with an ending or moved ions that keep their phase. The largest gain was 0.09 J/m², or 8% of their mean surface energy. The records give the forms so found, but a film with no such start may have missed as much."], "members": [{"member": "1 × (H2O taken up) on each face", "r²SCAN+rVV10": 164.7, "r²SCAN": 122.1, "PBEsol": 101.9, "LDA": 119.9, "one-shot HSE06": 98.8}, {"member": "2 × (H2O taken up) on each face", "r²SCAN+rVV10": 29.8, "r²SCAN": -2.7, "PBEsol": -8.9, "LDA": -20.1, "one-shot HSE06": -11.9}, {"member": "4 × (H2O taken up) on each face", "note": "Some of its molecules are on no cation, and its levels depend on how those are turned, so they aren't compared.", "r²SCAN+rVV10": -144.5, "r²SCAN": -154.3, "PBEsol": -175.1, "LDA": -244.2, "one-shot HSE06": -140.1}, {"member": "6 × (H2O taken up) on each face", "note": "Some of its molecules are on no cation, and its levels depend on how those are turned, so they aren't compared.", "r²SCAN+rVV10": -272.1, "r²SCAN": -266.1, "PBEsol": -295.6, "LDA": -412.5, "one-shot HSE06": -235.0}], "agreement": {"margin": 3.0, "all methods": {"on_each_member's_sign": {"agree": 3, "disagree": 1}, "on_each_pair's_order": {"agree": 6, "disagree": 0}}, "r²SCAN against r²SCAN+rVV10": {"on_each_member's_sign": {"agree": 3, "disagree": 0, "too_close_to_tell": 1}, "on_each_pair's_order": {"agree": 6, "disagree": 0}, "mean_difference": -19.7, "mean_absolute_difference_as_percent_of_the_mean_size": 14.9, "mean_absolute_difference_in_changes_between_members_as_percent_of_their_mean_size": 11.3}, "PBEsol against r²SCAN+rVV10": {"on_each_member's_sign": {"agree": 3, "disagree": 1}, "on_each_pair's_order": {"agree": 6, "disagree": 0}, "mean_difference": -38.9, "mean_absolute_difference_as_percent_of_the_mean_size": 25.5, "mean_absolute_difference_in_changes_between_members_as_percent_of_their_mean_size": 8.5}, "LDA against r²SCAN+rVV10": {"on_each_member's_sign": {"agree": 3, "disagree": 1}, "on_each_pair's_order": {"agree": 6, "disagree": 0}, "mean_difference": -83.7, "mean_absolute_difference_as_percent_of_the_mean_size": 54.8, "mean_absolute_difference_in_changes_between_members_as_percent_of_their_mean_size": 22.7}, "one-shot HSE06 against r²SCAN+rVV10": {"on_each_member's_sign": {"agree": 3, "disagree": 1}, "on_each_pair's_order": {"agree": 6, "disagree": 0}, "mean_difference": -16.5, "mean_absolute_difference_as_percent_of_the_mean_size": 24.4, "mean_absolute_difference_in_changes_between_members_as_percent_of_their_mean_size": 23.9}}}, {"quantity": "the film's gap, in eV", "methods_and_checks": [{"for": ["1 × (H2O taken up) on each face", "2 × (H2O taken up) on each face", "4 × (H2O taken up) on each face", "6 × (H2O taken up) on each face", "2 × (HF taken up) on each face", "4 × (HF taken up) on each face", "2 × (HCl taken up) on each face", "1 × (NH3 taken up) on each face", "2 × (NH3 taken up) on each face", "2 × (O replaced by NH) on each face"], "about": "Single points, in VASP unless another code is named, on r²SCAN+rVV10 structures that the learned potential PET-MAD searched, at 0 K with static nuclei. One-shot HSE06 is HSE06's energy and levels on r²SCAN+rVV10's orbitals, without self-consistency. The crystals' ionisation energies in HSE06, one-shot or self-consistent, against 9 from photoemission on oxides and GaN: 7% off on average (our mark is 10%), and 3 are too large in size; the changes between them are 71% off (mark 50%), and 24 of 27 go the right way. This missed our marks. A search with twice the effort, from another seed, found a lower form, by over 0.02 J/m², in 3 of 34 films with an ending or moved ions that keep their phase. The largest gain was 0.09 J/m², or 8% of their mean surface energy. The records give the forms so found, but a film with no such start may have missed as much. With hydrogen on the faces, the levels depend on which of several nearly tied arrangements is lowest. In 33 of our first 94 watered films with several forms, those within 0.1 eV of each other differed by over 0.5 eV in the vacuum's step, and by up to 1.9 eV, or 30% of an ionisation energy. One-shot gaps are wider than self-consistent ones by 10% in TiO2, 32% in CeO2, and within 5% of them in our other compounds that had both."}, {"for": ["1 × (O replaced by 2 F) on each face", "2 × (O replaced by 2 F) on each face", "1 × (O replaced by 2 Cl) on each face", "1 × (3 O replaced by 2 N) on each face", "2 × (O added as a peroxide) on each face"], "about": "Single points, in VASP unless another code is named, on r²SCAN+rVV10 structures that the learned potential PET-MAD searched, at 0 K with static nuclei. One-shot HSE06 is HSE06's energy and levels on r²SCAN+rVV10's orbitals, without self-consistency. The crystals' ionisation energies in HSE06, one-shot or self-consistent, against 9 from photoemission on oxides and GaN: 7% off on average (our mark is 10%), and 3 are too large in size; the changes between them are 71% off (mark 50%), and 24 of 27 go the right way. This missed our marks. A search with twice the effort, from another seed, found a lower form, by over 0.02 J/m², in 3 of 34 films with an ending or moved ions that keep their phase. The largest gain was 0.09 J/m², or 8% of their mean surface energy. The records give the forms so found, but a film with no such start may have missed as much. One-shot gaps are wider than self-consistent ones by 10% in TiO2, 32% in CeO2, and within 5% of them in our other compounds that had both."}], "members": [{"member": "1 × (H2O taken up) on each face", "r²SCAN+rVV10": 2.83, "one-shot HSE06": 4.09}, {"member": "2 × (H2O taken up) on each face", "r²SCAN+rVV10": 2.71, "one-shot HSE06": 3.97}, {"member": "4 × (H2O taken up) on each face", "note": "Some of its molecules are on no cation, and its levels depend on how those are turned, so they aren't compared."}, {"member": "6 × (H2O taken up) on each face", "note": "Some of its molecules are on no cation, and its levels depend on how those are turned, so they aren't compared."}, {"member": "2 × (HF taken up) on each face", "r²SCAN+rVV10": 3.25, "one-shot HSE06": 4.42}, {"member": "4 × (HF taken up) on each face", "r²SCAN+rVV10": 3.27, "one-shot HSE06": 4.45}, {"member": "2 × (HCl taken up) on each face", "r²SCAN+rVV10": 2.14, "one-shot HSE06": 3.14}, {"member": "1 × (NH3 taken up) on each face", "r²SCAN+rVV10": 3.04, "one-shot HSE06": 4.19}, {"member": "2 × (NH3 taken up) on each face", "r²SCAN+rVV10": 3.09, "one-shot HSE06": 4.2}, {"member": "1 × (O replaced by 2 F) on each face", "r²SCAN+rVV10": 3.0, "one-shot HSE06": 4.17}, {"member": "2 × (O replaced by 2 F) on each face", "r²SCAN+rVV10": 3.24, "one-shot HSE06": 4.41}, {"member": "1 × (O replaced by 2 Cl) on each face", "r²SCAN+rVV10": 2.94, "one-shot HSE06": 4.02}, {"member": "2 × (O replaced by NH) on each face", "r²SCAN+rVV10": 2.85, "one-shot HSE06": 3.88}, {"member": "1 × (3 O replaced by 2 N) on each face", "r²SCAN+rVV10": 2.35, "one-shot HSE06": 3.32}, {"member": "2 × (O added as a peroxide) on each face", "r²SCAN+rVV10": 0.38, "one-shot HSE06": 1.6}], "agreement": {"margin": 0.05, "one-shot HSE06 against r²SCAN+rVV10": {"on_each_member's_sign": {"agree": 13, "disagree": 0}, "on_each_pair's_order": {"agree": 68, "disagree": 2, "too_close_to_tell": 8}, "mean_difference": 1.14, "mean_absolute_difference_as_percent_of_the_mean_size": 42.1, "mean_absolute_difference_in_changes_between_members_as_percent_of_their_mean_size": 15.1}}}, {"quantity": "the crystal's ionisation energy through the film's faces, as their mean, in eV", "methods_and_checks": [{"for": ["1 × (H2O taken up) on each face", "2 × (H2O taken up) on each face", "4 × (H2O taken up) on each face", "6 × (H2O taken up) on each face", "2 × (HF taken up) on each face", "4 × (HF taken up) on each face", "2 × (HCl taken up) on each face", "1 × (NH3 taken up) on each face", "2 × (NH3 taken up) on each face", "2 × (O replaced by NH) on each face"], "about": "Single points, in VASP unless another code is named, on r²SCAN+rVV10 structures that the learned potential PET-MAD searched, at 0 K with static nuclei. One-shot HSE06 is HSE06's energy and levels on r²SCAN+rVV10's orbitals, without self-consistency. The crystals' ionisation energies in HSE06, one-shot or self-consistent, against 9 from photoemission on oxides and GaN: 7% off on average (our mark is 10%), and 3 are too large in size; the changes between them are 71% off (mark 50%), and 24 of 27 go the right way. This missed our marks. A search with twice the effort, from another seed, found a lower form, by over 0.02 J/m², in 3 of 34 films with an ending or moved ions that keep their phase. The largest gain was 0.09 J/m², or 8% of their mean surface energy. The records give the forms so found, but a film with no such start may have missed as much. With hydrogen on the faces, the levels depend on which of several nearly tied arrangements is lowest. In 33 of our first 94 watered films with several forms, those within 0.1 eV of each other differed by over 0.5 eV in the vacuum's step, and by up to 1.9 eV, or 30% of an ionisation energy. One-shot gaps are wider than self-consistent ones by 10% in TiO2, 32% in CeO2, and within 5% of them in our other compounds that had both."}, {"for": ["1 × (O replaced by 2 F) on each face", "2 × (O replaced by 2 F) on each face", "1 × (O replaced by 2 Cl) on each face", "1 × (3 O replaced by 2 N) on each face", "2 × (O added as a peroxide) on each face"], "about": "Single points, in VASP unless another code is named, on r²SCAN+rVV10 structures that the learned potential PET-MAD searched, at 0 K with static nuclei. One-shot HSE06 is HSE06's energy and levels on r²SCAN+rVV10's orbitals, without self-consistency. The crystals' ionisation energies in HSE06, one-shot or self-consistent, against 9 from photoemission on oxides and GaN: 7% off on average (our mark is 10%), and 3 are too large in size; the changes between them are 71% off (mark 50%), and 24 of 27 go the right way. This missed our marks. A search with twice the effort, from another seed, found a lower form, by over 0.02 J/m², in 3 of 34 films with an ending or moved ions that keep their phase. The largest gain was 0.09 J/m², or 8% of their mean surface energy. The records give the forms so found, but a film with no such start may have missed as much. One-shot gaps are wider than self-consistent ones by 10% in TiO2, 32% in CeO2, and within 5% of them in our other compounds that had both."}], "members": [{"member": "1 × (H2O taken up) on each face", "r²SCAN+rVV10": 7.79, "one-shot HSE06": 8.63}, {"member": "2 × (H2O taken up) on each face", "r²SCAN+rVV10": 8.0, "one-shot HSE06": 8.85}, {"member": "4 × (H2O taken up) on each face", "note": "Some of its molecules are on no cation, and its levels depend on how those are turned, so they aren't compared."}, {"member": "6 × (H2O taken up) on each face", "note": "Some of its molecules are on no cation, and its levels depend on how those are turned, so they aren't compared."}, {"member": "2 × (HF taken up) on each face", "r²SCAN+rVV10": 7.08, "one-shot HSE06": 7.93}, {"member": "4 × (HF taken up) on each face", "r²SCAN+rVV10": 6.83, "one-shot HSE06": 7.68}, {"member": "2 × (HCl taken up) on each face", "r²SCAN+rVV10": 8.68, "one-shot HSE06": 9.53}, {"member": "1 × (NH3 taken up) on each face", "r²SCAN+rVV10": 5.39, "one-shot HSE06": 6.24}, {"member": "2 × (NH3 taken up) on each face", "r²SCAN+rVV10": 4.61, "one-shot HSE06": 5.46}, {"member": "1 × (O replaced by 2 F) on each face", "r²SCAN+rVV10": 9.56, "one-shot HSE06": 10.41}, {"member": "2 × (O replaced by 2 F) on each face", "r²SCAN+rVV10": 8.52, "one-shot HSE06": 9.36}, {"member": "1 × (O replaced by 2 Cl) on each face", "r²SCAN+rVV10": 8.94, "one-shot HSE06": 9.79}, {"member": "2 × (O replaced by NH) on each face", "r²SCAN+rVV10": 6.99, "one-shot HSE06": 7.83}, {"member": "1 × (3 O replaced by 2 N) on each face", "r²SCAN+rVV10": 7.54, "one-shot HSE06": 8.39}, {"member": "2 × (O added as a peroxide) on each face", "r²SCAN+rVV10": 10.0, "one-shot HSE06": 10.85}], "agreement": {"margin": 0.05, "one-shot HSE06 against r²SCAN+rVV10": {"on_each_member's_sign": {"agree": 13, "disagree": 0}, "on_each_pair's_order": {"agree": 78, "disagree": 0}, "mean_difference": 0.848, "mean_absolute_difference_as_percent_of_the_mean_size": 11.0, "mean_absolute_difference_in_changes_between_members_as_percent_of_their_mean_size": 0.2}}}, {"quantity": "the energy of the change from the bare film, against free H2O at 0 K, in eV for each (H2O taken up)", "methods_and_checks": ["Single points, in VASP unless another code is named, on r²SCAN+rVV10 structures that the learned potential PET-MAD searched, at 0 K with static nuclei. One-shot HSE06 is HSE06's energy and levels on r²SCAN+rVV10's orbitals, without self-consistency. r²SCAN+rVV10's adsorption energies of water, with no vibrations, against 10 heats measured on oxides' powders: 39% off on average (our mark is 25%), and 10 are too large in size; the changes between them are 59% off (mark 50%), and 26 of 33 go the right way. This missed our marks. r²SCAN+rVV10's adsorption energies of water and ammonia, with no vibrations, against 6 from thermal desorption off single faces of TiO2 and MgO: 24% off on average (our mark is 25%), and 5 are too large in size; the changes between them are 40% off (mark 50%), and 6 of 6 go the right way. This met our marks. r²SCAN+rVV10's surface energies with water, against 7 measured on powders: 62% off on average (our mark is 25%), and 0 are too large in size; the changes between them are 92% off (mark 50%), and 13 of 17 go the right way. This missed our marks. A search with twice the effort, from another seed, found a lower form, by over 0.02 J/m², in 3 of 34 films with an ending or moved ions that keep their phase. The largest gain was 0.09 J/m², or 8% of their mean surface energy. The records give the forms so found, but a film with no such start may have missed as much."], "members": [{"member": "1 × (H2O taken up) on each face", "r²SCAN+rVV10": -1.638, "r²SCAN": -1.557, "PBEsol": -1.337, "LDA": -1.569, "one-shot HSE06": -1.463}, {"member": "2 × (H2O taken up) on each face", "r²SCAN+rVV10": -1.628, "r²SCAN": -1.527, "PBEsol": -1.333, "LDA": -1.625, "one-shot HSE06": -1.396}, {"member": "4 × (H2O taken up) on each face", "note": "Some of its molecules are on no cation, and its levels depend on how those are turned, so they aren't compared.", "r²SCAN+rVV10": -1.337, "r²SCAN": -1.219, "PBEsol": -1.165, "LDA": -1.485, "one-shot HSE06": -1.082}, {"member": "6 × (H2O taken up) on each face", "note": "Some of its molecules are on no cation, and its levels depend on how those are turned, so they aren't compared.", "r²SCAN+rVV10": -1.147, "r²SCAN": -1.036, "PBEsol": -1.018, "LDA": -1.326, "one-shot HSE06": -0.911}], "agreement": {"margin": 0.03, "all methods": {"on_each_member's_sign": {"agree": 4, "disagree": 0}, "on_each_pair's_order": {"agree": 5, "disagree": 1}}, "r²SCAN against r²SCAN+rVV10": {"on_each_member's_sign": {"agree": 4, "disagree": 0}, "on_each_pair's_order": {"agree": 5, "disagree": 0, "too_close_to_tell": 1}, "mean_difference": 0.103, "mean_absolute_difference_as_percent_of_the_mean_size": 7.1, "mean_absolute_difference_in_changes_between_members_as_percent_of_their_mean_size": 6.9}, "PBEsol against r²SCAN+rVV10": {"on_each_member's_sign": {"agree": 4, "disagree": 0}, "on_each_pair's_order": {"agree": 5, "disagree": 0, "too_close_to_tell": 1}, "mean_difference": 0.224, "mean_absolute_difference_as_percent_of_the_mean_size": 15.6, "mean_absolute_difference_in_changes_between_members_as_percent_of_their_mean_size": 36.2}, "LDA against r²SCAN+rVV10": {"on_each_member's_sign": {"agree": 4, "disagree": 0}, "on_each_pair's_order": {"agree": 5, "disagree": 0, "too_close_to_tell": 1}, "mean_difference": -0.0638, "mean_absolute_difference_as_percent_of_the_mean_size": 6.9, "mean_absolute_difference_in_changes_between_members_as_percent_of_their_mean_size": 50.7}, "one-shot HSE06 against r²SCAN+rVV10": {"on_each_member's_sign": {"agree": 4, "disagree": 0}, "on_each_pair's_order": {"agree": 5, "disagree": 0, "too_close_to_tell": 1}, "mean_difference": 0.224, "mean_absolute_difference_as_percent_of_the_mean_size": 15.6, "mean_absolute_difference_in_changes_between_members_as_percent_of_their_mean_size": 13.8}}}, {"quantity": "the mean surface stress, in N/m", "methods_and_checks": ["Single points, in VASP unless another code is named, on r²SCAN+rVV10 structures that the learned potential PET-MAD searched, at 0 K with static nuclei. One-shot HSE06 is HSE06's energy and levels on r²SCAN+rVV10's orbitals, without self-consistency. It hasn't been checked against measurements. A search with twice the effort, from another seed, found a lower form, by over 0.02 J/m², in 3 of 34 films with an ending or moved ions that keep their phase. The largest gain was 0.09 J/m², or 8% of their mean surface energy. The records give the forms so found, but a film with no such start may have missed as much."], "members": [{"member": "1 × (H2O taken up) on each face", "r²SCAN+rVV10": -0.78}, {"member": "2 × (H2O taken up) on each face", "r²SCAN+rVV10": 0.29}, {"member": "4 × (H2O taken up) on each face", "note": "Some of its molecules are on no cation, and its levels depend on how those are turned, so they aren't compared.", "r²SCAN+rVV10": 0.22}, {"member": "6 × (H2O taken up) on each face", "note": "Some of its molecules are on no cation, and its levels depend on how those are turned, so they aren't compared.", "r²SCAN+rVV10": 0.59}, {"member": "2 × (HF taken up) on each face", "r²SCAN+rVV10": 2.05}, {"member": "4 × (HF taken up) on each face", "r²SCAN+rVV10": 1.32}, {"member": "2 × (HCl taken up) on each face", "r²SCAN+rVV10": -0.15}, {"member": "1 × (NH3 taken up) on each face", "r²SCAN+rVV10": 0.32}, {"member": "2 × (NH3 taken up) on each face", "r²SCAN+rVV10": -0.84}, {"member": "1 × (O replaced by 2 F) on each face", "r²SCAN+rVV10": -0.77}, {"member": "2 × (O replaced by 2 F) on each face", "r²SCAN+rVV10": 2.3}, {"member": "1 × (O replaced by 2 Cl) on each face", "r²SCAN+rVV10": -2.47}, {"member": "2 × (O replaced by NH) on each face", "r²SCAN+rVV10": -3.41}, {"member": "1 × (3 O replaced by 2 N) on each face", "r²SCAN+rVV10": -1.59}, {"member": "2 × (O added as a peroxide) on each face", "r²SCAN+rVV10": -1.54}]}, {"quantity": "the mean surface energy of its two faces, against free HF at 0 K, in J/m²", "methods_and_checks": ["Single points, in VASP unless another code is named, on r²SCAN+rVV10 structures that the learned potential PET-MAD searched, at 0 K with static nuclei. One-shot HSE06 is HSE06's energy and levels on r²SCAN+rVV10's orbitals, without self-consistency. It hasn't been checked against measurements. A search with twice the effort, from another seed, found a lower form, by over 0.02 J/m², in 3 of 34 films with an ending or moved ions that keep their phase. The largest gain was 0.09 J/m², or 8% of their mean surface energy. The records give the forms so found, but a film with no such start may have missed as much."], "members": [{"member": "2 × (HF taken up) on each face", "r²SCAN+rVV10": -0.063, "r²SCAN": -0.214, "PBEsol": -0.169, "LDA": -0.192, "one-shot HSE06": -0.194}, {"member": "4 × (HF taken up) on each face", "r²SCAN+rVV10": -0.913, "r²SCAN": -0.983, "PBEsol": -0.856, "LDA": -1.131, "one-shot HSE06": -0.808}], "agreement": {"margin": 0.02, "all methods": {"on_each_member's_sign": {"agree": 2, "disagree": 0}, "on_each_pair's_order": {"agree": 1, "disagree": 0}}, "r²SCAN against r²SCAN+rVV10": {"on_each_member's_sign": {"agree": 2, "disagree": 0}, "on_each_pair's_order": {"agree": 1, "disagree": 0}, "mean_difference": -0.11, "mean_absolute_difference_as_percent_of_the_mean_size": 22.6, "mean_absolute_difference_in_changes_between_members_as_percent_of_their_mean_size": 9.5}, "PBEsol against r²SCAN+rVV10": {"on_each_member's_sign": {"agree": 2, "disagree": 0}, "on_each_pair's_order": {"agree": 1, "disagree": 0}, "mean_difference": -0.0245, "mean_absolute_difference_as_percent_of_the_mean_size": 16.7, "mean_absolute_difference_in_changes_between_members_as_percent_of_their_mean_size": 19.2}, "LDA against r²SCAN+rVV10": {"on_each_member's_sign": {"agree": 2, "disagree": 0}, "on_each_pair's_order": {"agree": 1, "disagree": 0}, "mean_difference": -0.173, "mean_absolute_difference_as_percent_of_the_mean_size": 35.6, "mean_absolute_difference_in_changes_between_members_as_percent_of_their_mean_size": 10.5}, "one-shot HSE06 against r²SCAN+rVV10": {"on_each_member's_sign": {"agree": 2, "disagree": 0}, "on_each_pair's_order": {"agree": 1, "disagree": 0}, "mean_difference": -0.013, "mean_absolute_difference_as_percent_of_the_mean_size": 24.2, "mean_absolute_difference_in_changes_between_members_as_percent_of_their_mean_size": 27.8}}}, {"quantity": "the film's energy over the compound's usual crystal, against free HF at 0 K, in meV per cation", "methods_and_checks": ["Single points, in VASP unless another code is named, on r²SCAN+rVV10 structures that the learned potential PET-MAD searched, at 0 K with static nuclei. One-shot HSE06 is HSE06's energy and levels on r²SCAN+rVV10's orbitals, without self-consistency. It hasn't been checked against measurements. A search with twice the effort, from another seed, found a lower form, by over 0.02 J/m², in 3 of 34 films with an ending or moved ions that keep their phase. The largest gain was 0.09 J/m², or 8% of their mean surface energy. The records give the forms so found, but a film with no such start may have missed as much."], "members": [{"member": "2 × (HF taken up) on each face", "r²SCAN+rVV10": -14.6, "r²SCAN": -49.9, "PBEsol": -39.5, "LDA": -44.8, "one-shot HSE06": -45.2}, {"member": "4 × (HF taken up) on each face", "r²SCAN+rVV10": -213.0, "r²SCAN": -229.4, "PBEsol": -199.7, "LDA": -263.9, "one-shot HSE06": -188.4}], "agreement": {"margin": 3.0, "all methods": {"on_each_member's_sign": {"agree": 2, "disagree": 0}, "on_each_pair's_order": {"agree": 1, "disagree": 0}}, "r²SCAN against r²SCAN+rVV10": {"on_each_member's_sign": {"agree": 2, "disagree": 0}, "on_each_pair's_order": {"agree": 1, "disagree": 0}, "mean_difference": -25.9, "mean_absolute_difference_as_percent_of_the_mean_size": 22.7, "mean_absolute_difference_in_changes_between_members_as_percent_of_their_mean_size": 9.5}, "PBEsol against r²SCAN+rVV10": {"on_each_member's_sign": {"agree": 2, "disagree": 0}, "on_each_pair's_order": {"agree": 1, "disagree": 0}, "mean_difference": -5.8, "mean_absolute_difference_as_percent_of_the_mean_size": 16.8, "mean_absolute_difference_in_changes_between_members_as_percent_of_their_mean_size": 19.3}, "LDA against r²SCAN+rVV10": {"on_each_member's_sign": {"agree": 2, "disagree": 0}, "on_each_pair's_order": {"agree": 1, "disagree": 0}, "mean_difference": -40.5, "mean_absolute_difference_as_percent_of_the_mean_size": 35.6, "mean_absolute_difference_in_changes_between_members_as_percent_of_their_mean_size": 10.4}, "one-shot HSE06 against r²SCAN+rVV10": {"on_each_member's_sign": {"agree": 2, "disagree": 0}, "on_each_pair's_order": {"agree": 1, "disagree": 0}, "mean_difference": -3.0, "mean_absolute_difference_as_percent_of_the_mean_size": 24.3, "mean_absolute_difference_in_changes_between_members_as_percent_of_their_mean_size": 27.8}}}, {"quantity": "the energy of the change from the bare film, against free HF at 0 K, in eV for each (HF taken up)", "methods_and_checks": ["Single points, in VASP unless another code is named, on r²SCAN+rVV10 structures that the learned potential PET-MAD searched, at 0 K with static nuclei. One-shot HSE06 is HSE06's energy and levels on r²SCAN+rVV10's orbitals, without self-consistency. It hasn't been checked against measurements. A search with twice the effort, from another seed, found a lower form, by over 0.02 J/m², in 3 of 34 films with an ending or moved ions that keep their phase. The largest gain was 0.09 J/m², or 8% of their mean surface energy. The records give the forms so found, but a film with no such start may have missed as much."], "members": [{"member": "2 × (HF taken up) on each face", "r²SCAN+rVV10": -1.894, "r²SCAN": -1.811, "PBEsol": -1.517, "LDA": -1.773, "one-shot HSE06": -1.595}, {"member": "4 × (HF taken up) on each face", "r²SCAN+rVV10": -1.543, "r²SCAN": -1.444, "PBEsol": -1.239, "LDA": -1.544, "one-shot HSE06": -1.227}], "agreement": {"margin": 0.03, "all methods": {"on_each_member's_sign": {"agree": 2, "disagree": 0}, "on_each_pair's_order": {"agree": 1, "disagree": 0}}, "r²SCAN against r²SCAN+rVV10": {"on_each_member's_sign": {"agree": 2, "disagree": 0}, "on_each_pair's_order": {"agree": 1, "disagree": 0}, "mean_difference": 0.091, "mean_absolute_difference_as_percent_of_the_mean_size": 5.3, "mean_absolute_difference_in_changes_between_members_as_percent_of_their_mean_size": 4.6}, "PBEsol against r²SCAN+rVV10": {"on_each_member's_sign": {"agree": 2, "disagree": 0}, "on_each_pair's_order": {"agree": 1, "disagree": 0}, "mean_difference": 0.34, "mean_absolute_difference_as_percent_of_the_mean_size": 19.8, "mean_absolute_difference_in_changes_between_members_as_percent_of_their_mean_size": 20.8}, "LDA against r²SCAN+rVV10": {"on_each_member's_sign": {"agree": 2, "disagree": 0}, "on_each_pair's_order": {"agree": 1, "disagree": 0}, "mean_difference": 0.06, "mean_absolute_difference_as_percent_of_the_mean_size": 3.5, "mean_absolute_difference_in_changes_between_members_as_percent_of_their_mean_size": 34.8}, "one-shot HSE06 against r²SCAN+rVV10": {"on_each_member's_sign": {"agree": 2, "disagree": 0}, "on_each_pair's_order": {"agree": 1, "disagree": 0}, "mean_difference": 0.307, "mean_absolute_difference_as_percent_of_the_mean_size": 17.9, "mean_absolute_difference_in_changes_between_members_as_percent_of_their_mean_size": 4.8}}}, {"quantity": "the mean surface energy of its two faces, against free NH3 at 0 K, in J/m²", "methods_and_checks": ["Single points, in VASP unless another code is named, on r²SCAN+rVV10 structures that the learned potential PET-MAD searched, at 0 K with static nuclei. One-shot HSE06 is HSE06's energy and levels on r²SCAN+rVV10's orbitals, without self-consistency. r²SCAN+rVV10's adsorption energies of water, with no vibrations, against 10 heats measured on oxides' powders: 39% off on average (our mark is 25%), and 10 are too large in size; the changes between them are 59% off (mark 50%), and 26 of 33 go the right way. This missed our marks. r²SCAN+rVV10's adsorption energies of water and ammonia, with no vibrations, against 6 from thermal desorption off single faces of TiO2 and MgO: 24% off on average (our mark is 25%), and 5 are too large in size; the changes between them are 40% off (mark 50%), and 6 of 6 go the right way. This met our marks. r²SCAN+rVV10's surface energies with water, against 7 measured on powders: 62% off on average (our mark is 25%), and 0 are too large in size; the changes between them are 92% off (mark 50%), and 13 of 17 go the right way. This missed our marks. A search with twice the effort, from another seed, found a lower form, by over 0.02 J/m², in 3 of 34 films with an ending or moved ions that keep their phase. The largest gain was 0.09 J/m², or 8% of their mean surface energy. The records give the forms so found, but a film with no such start may have missed as much."], "members": [{"member": "1 × (NH3 taken up) on each face", "r²SCAN+rVV10": 0.807, "r²SCAN": 0.628, "PBEsol": 0.524, "LDA": 0.602, "one-shot HSE06": 0.518}, {"member": "2 × (NH3 taken up) on each face", "r²SCAN+rVV10": 0.347, "r²SCAN": 0.225, "PBEsol": 0.119, "LDA": 0.056, "one-shot HSE06": 0.172}], "agreement": {"margin": 0.02, "all methods": {"on_each_member's_sign": {"agree": 2, "disagree": 0}, "on_each_pair's_order": {"agree": 1, "disagree": 0}}, "r²SCAN against r²SCAN+rVV10": {"on_each_member's_sign": {"agree": 2, "disagree": 0}, "on_each_pair's_order": {"agree": 1, "disagree": 0}, "mean_difference": -0.151, "mean_absolute_difference_as_percent_of_the_mean_size": 26.1, "mean_absolute_difference_in_changes_between_members_as_percent_of_their_mean_size": 12.4}, "PBEsol against r²SCAN+rVV10": {"on_each_member's_sign": {"agree": 2, "disagree": 0}, "on_each_pair's_order": {"agree": 1, "disagree": 0}, "mean_difference": -0.256, "mean_absolute_difference_as_percent_of_the_mean_size": 44.3, "mean_absolute_difference_in_changes_between_members_as_percent_of_their_mean_size": 12.0}, "LDA against r²SCAN+rVV10": {"on_each_member's_sign": {"agree": 2, "disagree": 0}, "on_each_pair's_order": {"agree": 1, "disagree": 0}, "mean_difference": -0.248, "mean_absolute_difference_as_percent_of_the_mean_size": 43.0, "mean_absolute_difference_in_changes_between_members_as_percent_of_their_mean_size": 18.7}, "one-shot HSE06 against r²SCAN+rVV10": {"on_each_member's_sign": {"agree": 2, "disagree": 0}, "on_each_pair's_order": {"agree": 1, "disagree": 0}, "mean_difference": -0.232, "mean_absolute_difference_as_percent_of_the_mean_size": 40.2, "mean_absolute_difference_in_changes_between_members_as_percent_of_their_mean_size": 24.8}}}, {"quantity": "the film's energy over the compound's usual crystal, against free NH3 at 0 K, in meV per cation", "methods_and_checks": ["Single points, in VASP unless another code is named, on r²SCAN+rVV10 structures that the learned potential PET-MAD searched, at 0 K with static nuclei. One-shot HSE06 is HSE06's energy and levels on r²SCAN+rVV10's orbitals, without self-consistency. r²SCAN+rVV10's adsorption energies of water, with no vibrations, against 10 heats measured on oxides' powders: 39% off on average (our mark is 25%), and 10 are too large in size; the changes between them are 59% off (mark 50%), and 26 of 33 go the right way. This missed our marks. r²SCAN+rVV10's adsorption energies of water and ammonia, with no vibrations, against 6 from thermal desorption off single faces of TiO2 and MgO: 24% off on average (our mark is 25%), and 5 are too large in size; the changes between them are 40% off (mark 50%), and 6 of 6 go the right way. This met our marks. r²SCAN+rVV10's surface energies with water, against 7 measured on powders: 62% off on average (our mark is 25%), and 0 are too large in size; the changes between them are 92% off (mark 50%), and 13 of 17 go the right way. This missed our marks. A search with twice the effort, from another seed, found a lower form, by over 0.02 J/m², in 3 of 34 films with an ending or moved ions that keep their phase. The largest gain was 0.09 J/m², or 8% of their mean surface energy. The records give the forms so found, but a film with no such start may have missed as much."], "members": [{"member": "1 × (NH3 taken up) on each face", "r²SCAN+rVV10": 188.2, "r²SCAN": 146.4, "PBEsol": 122.2, "LDA": 140.4, "one-shot HSE06": 120.7}, {"member": "2 × (NH3 taken up) on each face", "r²SCAN+rVV10": 80.8, "r²SCAN": 52.6, "PBEsol": 27.7, "LDA": 13.1, "one-shot HSE06": 40.1}], "agreement": {"margin": 3.0, "all methods": {"on_each_member's_sign": {"agree": 2, "disagree": 0}, "on_each_pair's_order": {"agree": 1, "disagree": 0}}, "r²SCAN against r²SCAN+rVV10": {"on_each_member's_sign": {"agree": 2, "disagree": 0}, "on_each_pair's_order": {"agree": 1, "disagree": 0}, "mean_difference": -35.0, "mean_absolute_difference_as_percent_of_the_mean_size": 26.0, "mean_absolute_difference_in_changes_between_members_as_percent_of_their_mean_size": 12.7}, "PBEsol against r²SCAN+rVV10": {"on_each_member's_sign": {"agree": 2, "disagree": 0}, "on_each_pair's_order": {"agree": 1, "disagree": 0}, "mean_difference": -59.5, "mean_absolute_difference_as_percent_of_the_mean_size": 44.3, "mean_absolute_difference_in_changes_between_members_as_percent_of_their_mean_size": 12.0}, "LDA against r²SCAN+rVV10": {"on_each_member's_sign": {"agree": 2, "disagree": 0}, "on_each_pair's_order": {"agree": 1, "disagree": 0}, "mean_difference": -57.7, "mean_absolute_difference_as_percent_of_the_mean_size": 42.9, "mean_absolute_difference_in_changes_between_members_as_percent_of_their_mean_size": 18.5}, "one-shot HSE06 against r²SCAN+rVV10": {"on_each_member's_sign": {"agree": 2, "disagree": 0}, "on_each_pair's_order": {"agree": 1, "disagree": 0}, "mean_difference": -54.1, "mean_absolute_difference_as_percent_of_the_mean_size": 40.2, "mean_absolute_difference_in_changes_between_members_as_percent_of_their_mean_size": 25.0}}}, {"quantity": "the energy of the change from the bare film, against free NH3 at 0 K, in eV for each (NH3 taken up)", "methods_and_checks": ["Single points, in VASP unless another code is named, on r²SCAN+rVV10 structures that the learned potential PET-MAD searched, at 0 K with static nuclei. One-shot HSE06 is HSE06's energy and levels on r²SCAN+rVV10's orbitals, without self-consistency. r²SCAN+rVV10's adsorption energies of water, with no vibrations, against 10 heats measured on oxides' powders: 39% off on average (our mark is 25%), and 10 are too large in size; the changes between them are 59% off (mark 50%), and 26 of 33 go the right way. This missed our marks. r²SCAN+rVV10's adsorption energies of water and ammonia, with no vibrations, against 6 from thermal desorption off single faces of TiO2 and MgO: 24% off on average (our mark is 25%), and 5 are too large in size; the changes between them are 40% off (mark 50%), and 6 of 6 go the right way. This met our marks. r²SCAN+rVV10's surface energies with water, against 7 measured on powders: 62% off on average (our mark is 25%), and 0 are too large in size; the changes between them are 92% off (mark 50%), and 13 of 17 go the right way. This missed our marks. A search with twice the effort, from another seed, found a lower form, by over 0.02 J/m², in 3 of 34 films with an ending or moved ions that keep their phase. The largest gain was 0.09 J/m², or 8% of their mean surface energy. The records give the forms so found, but a film with no such start may have missed as much."], "members": [{"member": "1 × (NH3 taken up) on each face", "r²SCAN+rVV10": -1.355, "r²SCAN": -1.266, "PBEsol": -1.093, "LDA": -1.323, "one-shot HSE06": -1.199}, {"member": "2 × (NH3 taken up) on each face", "r²SCAN+rVV10": -1.322, "r²SCAN": -1.196, "PBEsol": -1.114, "LDA": -1.426, "one-shot HSE06": -1.084}], "agreement": {"margin": 0.03, "all methods": {"on_each_member's_sign": {"agree": 2, "disagree": 0}, "on_each_pair's_order": {"agree": 0, "disagree": 1}}, "r²SCAN against r²SCAN+rVV10": {"on_each_member's_sign": {"agree": 2, "disagree": 0}, "on_each_pair's_order": {"agree": 1, "disagree": 0}, "mean_difference": 0.108, "mean_absolute_difference_as_percent_of_the_mean_size": 8.0, "mean_absolute_difference_in_changes_between_members_as_percent_of_their_mean_size": 112.1}, "PBEsol against r²SCAN+rVV10": {"on_each_member's_sign": {"agree": 2, "disagree": 0}, "on_each_pair's_order": {"agree": 0, "disagree": 0, "too_close_to_tell": 1}, "mean_difference": 0.235, "mean_absolute_difference_as_percent_of_the_mean_size": 17.6, "mean_absolute_difference_in_changes_between_members_as_percent_of_their_mean_size": 163.6}, "LDA against r²SCAN+rVV10": {"on_each_member's_sign": {"agree": 2, "disagree": 0}, "on_each_pair's_order": {"agree": 0, "disagree": 1}, "mean_difference": -0.036, "mean_absolute_difference_as_percent_of_the_mean_size": 5.1, "mean_absolute_difference_in_changes_between_members_as_percent_of_their_mean_size": 412.1}, "one-shot HSE06 against r²SCAN+rVV10": {"on_each_member's_sign": {"agree": 2, "disagree": 0}, "on_each_pair's_order": {"agree": 1, "disagree": 0}, "mean_difference": 0.197, "mean_absolute_difference_as_percent_of_the_mean_size": 14.7, "mean_absolute_difference_in_changes_between_members_as_percent_of_their_mean_size": 248.5}}}, {"quantity": "the mean surface energy of its two faces, against free HF and H2O at 0 K, in J/m²", "methods_and_checks": ["Single points, in VASP unless another code is named, on r²SCAN+rVV10 structures that the learned potential PET-MAD searched, at 0 K with static nuclei. One-shot HSE06 is HSE06's energy and levels on r²SCAN+rVV10's orbitals, without self-consistency. It hasn't been checked against measurements. A search with twice the effort, from another seed, found a lower form, by over 0.02 J/m², in 3 of 34 films with an ending or moved ions that keep their phase. The largest gain was 0.09 J/m², or 8% of their mean surface energy. The records give the forms so found, but a film with no such start may have missed as much."], "members": [{"member": "1 × (O replaced by 2 F) on each face", "r²SCAN+rVV10": 0.608, "r²SCAN": 0.402, "PBEsol": 0.355, "LDA": 0.465, "one-shot HSE06": 0.308}, {"member": "2 × (O replaced by 2 F) on each face", "r²SCAN+rVV10": -0.096, "r²SCAN": -0.271, "PBEsol": -0.182, "LDA": -0.167, "one-shot HSE06": -0.24}], "agreement": {"margin": 0.02, "all methods": {"on_each_member's_sign": {"agree": 2, "disagree": 0}, "on_each_pair's_order": {"agree": 1, "disagree": 0}}, "r²SCAN against r²SCAN+rVV10": {"on_each_member's_sign": {"agree": 2, "disagree": 0}, "on_each_pair's_order": {"agree": 1, "disagree": 0}, "mean_difference": -0.191, "mean_absolute_difference_as_percent_of_the_mean_size": 54.1, "mean_absolute_difference_in_changes_between_members_as_percent_of_their_mean_size": 4.4}, "PBEsol against r²SCAN+rVV10": {"on_each_member's_sign": {"agree": 2, "disagree": 0}, "on_each_pair's_order": {"agree": 1, "disagree": 0}, "mean_difference": -0.169, "mean_absolute_difference_as_percent_of_the_mean_size": 48.2, "mean_absolute_difference_in_changes_between_members_as_percent_of_their_mean_size": 23.7}, "LDA against r²SCAN+rVV10": {"on_each_member's_sign": {"agree": 2, "disagree": 0}, "on_each_pair's_order": {"agree": 1, "disagree": 0}, "mean_difference": -0.107, "mean_absolute_difference_as_percent_of_the_mean_size": 30.4, "mean_absolute_difference_in_changes_between_members_as_percent_of_their_mean_size": 10.2}, "one-shot HSE06 against r²SCAN+rVV10": {"on_each_member's_sign": {"agree": 2, "disagree": 0}, "on_each_pair's_order": {"agree": 1, "disagree": 0}, "mean_difference": -0.222, "mean_absolute_difference_as_percent_of_the_mean_size": 63.1, "mean_absolute_difference_in_changes_between_members_as_percent_of_their_mean_size": 22.2}}}, {"quantity": "the film's energy over the compound's usual crystal, against free HF and H2O at 0 K, in meV per cation", "methods_and_checks": ["Single points, in VASP unless another code is named, on r²SCAN+rVV10 structures that the learned potential PET-MAD searched, at 0 K with static nuclei. One-shot HSE06 is HSE06's energy and levels on r²SCAN+rVV10's orbitals, without self-consistency. It hasn't been checked against measurements. A search with twice the effort, from another seed, found a lower form, by over 0.02 J/m², in 3 of 34 films with an ending or moved ions that keep their phase. The largest gain was 0.09 J/m², or 8% of their mean surface energy. The records give the forms so found, but a film with no such start may have missed as much."], "members": [{"member": "1 × (O replaced by 2 F) on each face", "r²SCAN+rVV10": 141.9, "r²SCAN": 93.9, "PBEsol": 82.9, "LDA": 108.4, "one-shot HSE06": 71.8}, {"member": "2 × (O replaced by 2 F) on each face", "r²SCAN+rVV10": -22.4, "r²SCAN": -63.3, "PBEsol": -42.5, "LDA": -38.9, "one-shot HSE06": -55.9}], "agreement": {"margin": 3.0, "all methods": {"on_each_member's_sign": {"agree": 2, "disagree": 0}, "on_each_pair's_order": {"agree": 1, "disagree": 0}}, "r²SCAN against r²SCAN+rVV10": {"on_each_member's_sign": {"agree": 2, "disagree": 0}, "on_each_pair's_order": {"agree": 1, "disagree": 0}, "mean_difference": -44.5, "mean_absolute_difference_as_percent_of_the_mean_size": 54.1, "mean_absolute_difference_in_changes_between_members_as_percent_of_their_mean_size": 4.3}, "PBEsol against r²SCAN+rVV10": {"on_each_member's_sign": {"agree": 2, "disagree": 0}, "on_each_pair's_order": {"agree": 1, "disagree": 0}, "mean_difference": -39.5, "mean_absolute_difference_as_percent_of_the_mean_size": 48.1, "mean_absolute_difference_in_changes_between_members_as_percent_of_their_mean_size": 23.7}, "LDA against r²SCAN+rVV10": {"on_each_member's_sign": {"agree": 2, "disagree": 0}, "on_each_pair's_order": {"agree": 1, "disagree": 0}, "mean_difference": -25.0, "mean_absolute_difference_as_percent_of_the_mean_size": 30.4, "mean_absolute_difference_in_changes_between_members_as_percent_of_their_mean_size": 10.3}, "one-shot HSE06 against r²SCAN+rVV10": {"on_each_member's_sign": {"agree": 2, "disagree": 0}, "on_each_pair's_order": {"agree": 1, "disagree": 0}, "mean_difference": -51.8, "mean_absolute_difference_as_percent_of_the_mean_size": 63.1, "mean_absolute_difference_in_changes_between_members_as_percent_of_their_mean_size": 22.3}}}, {"quantity": "the energy of the change from the bare film, against free HF and H2O at 0 K, in eV for each (O replaced by 2 F)", "methods_and_checks": ["Single points, in VASP unless another code is named, on r²SCAN+rVV10 structures that the learned potential PET-MAD searched, at 0 K with static nuclei. One-shot HSE06 is HSE06's energy and levels on r²SCAN+rVV10's orbitals, without self-consistency. It hasn't been checked against measurements. A search with twice the effort, from another seed, found a lower form, by over 0.02 J/m², in 3 of 34 films with an ending or moved ions that keep their phase. The largest gain was 0.09 J/m², or 8% of their mean surface energy. The records give the forms so found, but a film with no such start may have missed as much."], "members": [{"member": "1 × (O replaced by 2 F) on each face", "r²SCAN+rVV10": -1.911, "r²SCAN": -1.896, "PBEsol": -1.565, "LDA": -1.708, "one-shot HSE06": -1.786}, {"member": "2 × (O replaced by 2 F) on each face", "r²SCAN+rVV10": -1.941, "r²SCAN": -1.891, "PBEsol": -1.535, "LDA": -1.738, "one-shot HSE06": -1.66}], "agreement": {"margin": 0.03, "all methods": {"on_each_member's_sign": {"agree": 2, "disagree": 0}, "on_each_pair's_order": {"agree": 0, "disagree": 0, "too_close_to_tell": 1}}, "r²SCAN against r²SCAN+rVV10": {"on_each_member's_sign": {"agree": 2, "disagree": 0}, "on_each_pair's_order": {"agree": 0, "disagree": 0, "too_close_to_tell": 1}, "mean_difference": 0.0325, "mean_absolute_difference_as_percent_of_the_mean_size": 1.7, "mean_absolute_difference_in_changes_between_members_as_percent_of_their_mean_size": 116.7}, "PBEsol against r²SCAN+rVV10": {"on_each_member's_sign": {"agree": 2, "disagree": 0}, "on_each_pair's_order": {"agree": 0, "disagree": 0, "too_close_to_tell": 1}, "mean_difference": 0.376, "mean_absolute_difference_as_percent_of_the_mean_size": 19.5, "mean_absolute_difference_in_changes_between_members_as_percent_of_their_mean_size": 200.0}, "LDA against r²SCAN+rVV10": {"on_each_member's_sign": {"agree": 2, "disagree": 0}, "on_each_pair's_order": {"agree": 0, "disagree": 0, "too_close_to_tell": 1}, "mean_difference": 0.203, "mean_absolute_difference_as_percent_of_the_mean_size": 10.5, "mean_absolute_difference_in_changes_between_members_as_percent_of_their_mean_size": 0.0}, "one-shot HSE06 against r²SCAN+rVV10": {"on_each_member's_sign": {"agree": 2, "disagree": 0}, "on_each_pair's_order": {"agree": 0, "disagree": 0, "too_close_to_tell": 1}, "mean_difference": 0.203, "mean_absolute_difference_as_percent_of_the_mean_size": 10.5, "mean_absolute_difference_in_changes_between_members_as_percent_of_their_mean_size": 520.0}}}, {"quantity": "the mean surface energy of its two faces, against free NH3 and H2O at 0 K, in J/m²", "methods_and_checks": ["Single points, in VASP unless another code is named, on r²SCAN+rVV10 structures that the learned potential PET-MAD searched, at 0 K with static nuclei. One-shot HSE06 is HSE06's energy and levels on r²SCAN+rVV10's orbitals, without self-consistency. It hasn't been checked against measurements. A search with twice the effort, from another seed, found a lower form, by over 0.02 J/m², in 3 of 34 films with an ending or moved ions that keep their phase. The largest gain was 0.09 J/m², or 8% of their mean surface energy. The records give the forms so found, but a film with no such start may have missed as much."], "members": [{"member": "2 × (O replaced by NH) on each face", "r²SCAN+rVV10": 1.61, "r²SCAN": 1.422, "PBEsol": 1.159, "LDA": 1.287, "one-shot HSE06": 1.23}, {"member": "1 × (3 O replaced by 2 N) on each face", "r²SCAN+rVV10": 2.703, "r²SCAN": 2.438, "PBEsol": 2.076, "LDA": 2.424, "one-shot HSE06": 2.111}], "agreement": {"margin": 0.02, "all methods": {"on_each_member's_sign": {"agree": 2, "disagree": 0}, "on_each_pair's_order": {"agree": 1, "disagree": 0}}, "r²SCAN against r²SCAN+rVV10": {"on_each_member's_sign": {"agree": 2, "disagree": 0}, "on_each_pair's_order": {"agree": 1, "disagree": 0}, "mean_difference": -0.226, "mean_absolute_difference_as_percent_of_the_mean_size": 10.5, "mean_absolute_difference_in_changes_between_members_as_percent_of_their_mean_size": 7.0}, "PBEsol against r²SCAN+rVV10": {"on_each_member's_sign": {"agree": 2, "disagree": 0}, "on_each_pair's_order": {"agree": 1, "disagree": 0}, "mean_difference": -0.539, "mean_absolute_difference_as_percent_of_the_mean_size": 25.0, "mean_absolute_difference_in_changes_between_members_as_percent_of_their_mean_size": 16.1}, "LDA against r²SCAN+rVV10": {"on_each_member's_sign": {"agree": 2, "disagree": 0}, "on_each_pair's_order": {"agree": 1, "disagree": 0}, "mean_difference": -0.301, "mean_absolute_difference_as_percent_of_the_mean_size": 14.0, "mean_absolute_difference_in_changes_between_members_as_percent_of_their_mean_size": 4.0}, "one-shot HSE06 against r²SCAN+rVV10": {"on_each_member's_sign": {"agree": 2, "disagree": 0}, "on_each_pair's_order": {"agree": 1, "disagree": 0}, "mean_difference": -0.486, "mean_absolute_difference_as_percent_of_the_mean_size": 22.5, "mean_absolute_difference_in_changes_between_members_as_percent_of_their_mean_size": 19.4}}}, {"quantity": "the film's energy over the compound's usual crystal, against free NH3 and H2O at 0 K, in meV per cation", "methods_and_checks": ["Single points, in VASP unless another code is named, on r²SCAN+rVV10 structures that the learned potential PET-MAD searched, at 0 K with static nuclei. One-shot HSE06 is HSE06's energy and levels on r²SCAN+rVV10's orbitals, without self-consistency. It hasn't been checked against measurements. A search with twice the effort, from another seed, found a lower form, by over 0.02 J/m², in 3 of 34 films with an ending or moved ions that keep their phase. The largest gain was 0.09 J/m², or 8% of their mean surface energy. The records give the forms so found, but a film with no such start may have missed as much."], "members": [{"member": "2 × (O replaced by NH) on each face", "r²SCAN+rVV10": 375.5, "r²SCAN": 331.6, "PBEsol": 270.5, "LDA": 300.3, "one-shot HSE06": 286.8}, {"member": "1 × (3 O replaced by 2 N) on each face", "r²SCAN+rVV10": 630.5, "r²SCAN": 568.7, "PBEsol": 484.4, "LDA": 565.5, "one-shot HSE06": 492.5}], "agreement": {"margin": 3.0, "all methods": {"on_each_member's_sign": {"agree": 2, "disagree": 0}, "on_each_pair's_order": {"agree": 1, "disagree": 0}}, "r²SCAN against r²SCAN+rVV10": {"on_each_member's_sign": {"agree": 2, "disagree": 0}, "on_each_pair's_order": {"agree": 1, "disagree": 0}, "mean_difference": -52.8, "mean_absolute_difference_as_percent_of_the_mean_size": 10.5, "mean_absolute_difference_in_changes_between_members_as_percent_of_their_mean_size": 7.0}, "PBEsol against r²SCAN+rVV10": {"on_each_member's_sign": {"agree": 2, "disagree": 0}, "on_each_pair's_order": {"agree": 1, "disagree": 0}, "mean_difference": -126.0, "mean_absolute_difference_as_percent_of_the_mean_size": 25.0, "mean_absolute_difference_in_changes_between_members_as_percent_of_their_mean_size": 16.1}, "LDA against r²SCAN+rVV10": {"on_each_member's_sign": {"agree": 2, "disagree": 0}, "on_each_pair's_order": {"agree": 1, "disagree": 0}, "mean_difference": -70.1, "mean_absolute_difference_as_percent_of_the_mean_size": 13.9, "mean_absolute_difference_in_changes_between_members_as_percent_of_their_mean_size": 4.0}, "one-shot HSE06 against r²SCAN+rVV10": {"on_each_member's_sign": {"agree": 2, "disagree": 0}, "on_each_pair's_order": {"agree": 1, "disagree": 0}, "mean_difference": -113.0, "mean_absolute_difference_as_percent_of_the_mean_size": 22.5, "mean_absolute_difference_in_changes_between_members_as_percent_of_their_mean_size": 19.3}}}]}